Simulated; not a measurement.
{"formula": "CaHo2S4", "space_group": "Pnma", "property": "relaxed structure and formation energy", "method": {"name": "r²SCAN", "program": "our DFT code", "known_error": "On compounds of trivalent lanthanides with 4f in the core in our tests, it missed measured volumes by 1.5% and five formation enthalpies by 0.1 eV per atom on average. Its competing phases and elements may have used any of our builds. Put on one zero, their energies agreed within 0.13 meV per atom in nine of ten, but about one magnetic run in fifty ended in another state."}, "notes": ["A learned potential took the relaxation's first steps, and DFT finished it. No distortion of lower symmetry was looked for, except any that an order of spins or orbitals brings, so the crystal may be unstable against one.", "The hull is built from a list of measured and predicted phases of these elements, in the same method. Most of those were relaxed by a learned potential and then loosely by DFT, which in a few left the potential's cell as it was.", "A label such as Ho1 counts that element's sites, in the structure's order.", "Ho is calculated as trivalent, with its 4f electrons held in the core, so their moment and levels are left out. Its PAW file is pslibrary's, regenerated with an added f projector that was set by agreement with VASP.", "Holding 4f in the core leaves false steps in formation energy from one lanthanide to the next. The energy above the hull mostly cancels these steps. A frozen 4f shell overstates the lanthanides' contraction. In our r²SCAN tests against measured cells, insulators' volumes were typically 2% too large with Pr or Nd and 1 to 2% too small with Dy to Tm, against 0.5% too large with Y, La or Lu.", "The gap in r²SCAN is typically 20 to 30% too narrow, by our tests."], "structure": {"cell": {"a": 12.915, "b": 3.877, "c": 13.076}, "sites": [["Ca", "4c", 0.1306, 0.25, 0.0823], ["Ho", "4c", 0.3537, 0.25, 0.2972], ["Ho", "4c", 0.3925, 0.25, 0.9165], ["S", "4c", 0.0295, 0.25, 0.8821], ["S", "4c", 0.243, 0.25, 0.4741], ["S", "4c", 0.2823, 0.25, 0.7375], ["S", "4c", 0.4663, 0.25, 0.1174]], "relaxed_in": "r²SCAN", "before_relaxation": {"source": "a calculated one from the Materials Project", "space_group": "Pnma", "cell": {"a": 12.919, "b": 3.877, "c": 13.083}, "sites": [["Ca", "4c", 0.1307, 0.25, 0.0829], ["Ho", "4c", 0.3534, 0.25, 0.2977], ["Ho", "4c", 0.3928, 0.25, 0.9164], ["S", "4c", 0.03, 0.25, 0.8822], ["S", "4c", 0.2425, 0.25, 0.4741], ["S", "4c", 0.2826, 0.25, 0.7375], ["S", "4c", 0.466, 0.25, 0.1176]]}}, "values": {"formation_energy_eV_per_atom": -2.43, "energy_above_hull_meV_per_atom": 0, "band_gap_eV": 1.89, "gap_is_direct": true, "least_direct_gap_eV": 1.89, "density_g_per_cm3": 5.05, "volume_Å3_per_atom": 23.38, "magnetic_order_without_4f_moments": "none", "dimensions_of_bonding": 3, "is_polar": false, "nearest_neighbours_Å": {"Ho–S": 2.7, "Ca–S": 2.87}, "neighbours": {"Ca": "7 S at 2.87 to 3.02 Å", "Ho1 and Ho2": "6 S at 2.70 to 2.79 Å [HoS₆ octahedron, angles 84 to 102°]", "S1": "2 Ho at 2.70 Å and 3 Ca (2 at 2.87 and 1 at 2.93 Å)", "S2 and S3": "3 Ho at 2.72 to 2.74 Å and 2 Ca at 2.90 to 3.02 Å", "S4": "4 Ho (2 at 2.70, 1 at 2.76 and 1 at 2.79 Å)"}, "shortest_distances_of_other_pairs_Å": {"Ca–Ca": 3.88, "Ho–Ho": 3.88, "Ca–Ho": 3.91}, "lowest_mixture_of_other_formulas": [{"formula": "Ho2S3", "space_group": "Ia-3", "share_of_atoms": 0.714, "formation_energy_eV_per_atom": -2.411, "structure_is_by_analogy": true}, {"formula": "CaS", "space_group": "Fm-3m", "share_of_atoms": 0.286, "formation_energy_eV_per_atom": -2.461, "structure_is_from": "the Materials Project"}], "energy_above_that_mixture_meV_per_atom": -5}, "measured": ["Measured: density 5.1 g/cm³ (orthorhombic)."], "notes_on_the_results": {"notes": ["Through its 7 S, Ca shares faces with 2 Ca, edges with 2 Ca and 5 Ho, and corners with 8 Ho. Through its 6 S, Ho1 shares edges with 4 Ca and 4 Ho, and corners with 4 Ca and 3 Ho (Ho–S–Ho 120 to 128°). Through its 6 S, Ho2 shares edges with 1 Ca and 6 Ho, and corners with 4 Ca and 3 Ho (Ho–S–Ho 120 to 128°).", "The formation energy is relative to fcc Ca, hcp Ho (taken without spin, though weak 5d moments would lower that metal by about 20 meV per atom in r²SCAN with 4f frozen) and orthorhombic S₈.", "Learned potentials relaxed some other structures of this formula and put them higher, and DFT didn't calculate them, so one may still be lower. The nearest are in space groups P2/m, I-42d and Fd-3m, and are estimated to lie about 25, 45 and 50 meV per atom higher.", "The relaxed crystal is itself among the listed phases, one from the Materials Project, and the Materials Project or the COD lists a sample in its space group.", "No moments survive from a start with parallel spins.", "The band gap is direct, at Γ."]}, "run_times": {"relaxation_and_ground_state": ["The learned potential PET-OMat, first guess at the structure, which DFT may not use (28 atoms): 7 s on 4 vCPUs (AMD EPYC).", "Our DFT code, r²SCAN single point (28 atoms, 20 k-points, spin-polarised): 61 s on 4 vCPUs (AMD EPYC).", "Our DFT code, r²SCAN single point (28 atoms, 56 k-points): 15 s on 16 vCPUs (AMD EPYC).", "Our DFT code, r²SCAN relaxation (28 atoms, 20 k-points, 5 steps): 18 s on 16 vCPUs (AMD EPYC).", "Our DFT code, r²SCAN single point with band energies (28 atoms, 20 k-points, bands at 42 k-points): 23 s on 16 vCPUs (AMD EPYC).", "Our DFT code, r²SCAN single point with band energies (28 atoms, 20 k-points, bands at 4 k-points): 33 s on 4 vCPUs (AMD EPYC).", "Together these used 22 vCPU-minutes."]}}